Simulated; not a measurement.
{"formula": "Ba8IrAg2Au", "space_group": "P2/m", "property": "Mössbauer parameters", "of": {"nucleus": "193Ir"}, "method": {"name": "r²SCAN", "program": "dft", "known_error": "These runs use's own PAW data, which differ from the ground state's."}, "notes": ["Spin–orbit coupling is left out, which can move the gradients at and beside Ir and Au. In our tests it moved some heavy elements' by next to nothing, and Bi's in Bi₂Se₃ by over half."], "structure": {"cell": {"a": 7.706, "b": 9.605, "c": 7.84, "beta": 90.13}, "sites": [["Ba", "2m", 0.2597, 0, 0.2947], ["Ba", "2n", 0.2795, 0.5, 0.3139], ["Ba", "4o", 0.2073, 0.2336, 0.8256], ["Ir", "1a", 0, 0, 0], ["Ag", "2l", 0.5, 0.2425, 0.5], ["Au", "1b", 0, 0.5, 0]], "relaxed_in": "r²SCAN", "starting_structure": "a calculated one from the Alexandria database"}, "values": {"sites": {"Ir": {"isomer_shift_mm_per_s": 3.14, "quadrupole_splitting_mm_per_s": -0.48, "Vzz_1e21_V_per_m2": -3.1, "asymmetry": 0.02, "Vzz_axis": "at 84° to its shortest bond (to Ba)"}}}, "ground_state": {"method": "r²SCAN", "program": "dft", "energy_above_hull_meV_per_atom": null, "magnetic_order": "none"}, "notes_on_the_results": {"notes": ["The parameters are for atoms at rest. Velocities are for the γ ray of 73 keV. The splitting has the sign of eQVzz, for the ground level's tabulated quadrupole moment Q of +751 mb (Stone, IAEA, INDC(NDS)-0833, 2021).", "By Löwdin's projections in the DFT code, Ir's d orbitals hold 8.34 electrons, and dxy + dx²−y² − (dxz + dyz)/2 − dz² is −0.01, with z along the axis of Vzz. These counts move charge from anions to cations, so they compare only between sites with like neighbours, and to about 0.03 electron. A positive imbalance makes Vzz more positive, but uneven p orbitals, which aren't counted, often outweigh it.", "The isomer shift is against Ir metal, from the density at the nucleus by a straight line that is fitted to the measured shifts of 7 sites. So few sites make the known error itself unsure, and five of them are complex ions, which we calculated in salts of our own choice.", "The remaining notes are on the crystal's structure and ground state.", "We don't give the energy above the hull, which is in doubt."]}, "run_times": {"this_property": ["r²SCAN single point with electric field gradients (12 atoms, 336 k-points): 4.1 min on 4 vCPUs (Intel Xeon).", "r²SCAN single point with electric field gradients on a coarser k-mesh as a check (12 atoms, 150 k-points): 2.0 min on 4 vCPUs (Intel Xeon).", "r²SCAN single point (12 atoms, 150 k-points): 29 s on 16 vCPUs (AMD EPYC).", "Together these used 32 vCPU-minutes."]}}